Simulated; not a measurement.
{"formula": "CaLaAl", "space_group": "P6_3/mmc", "property": "Bader charges", "method": {"name": "r²SCAN, with Bader's analysis of the density", "program": "our DFT code", "known_error": "In our tests on over 100 crystals, our DFT code's and VASP's mean charges of an element differed by 0.01 e in the median, and by about 0.3 e at most, in perchlorates, where our DFT code's match a calculation with all the electrons."}, "notes": ["A Bader charge is not an oxidation state: in a salt it's usually smaller, and in an alloy it also counts how the atoms share the space.", "Our own script averages the atoms' charges, and gives any maximum of the density on a bond between two like atoms of a non-metal or metalloid to those atoms.", "Electrons between the atoms, as in an electride, count as an atom's unless the density has a maximum there."], "caution": "The crystal's structure or ground state is in some doubt; see the notes after the results.", "values": {"mean_charges_e": {"Ca": 1.19, "La": 0.93, "Al": -2.12}, "mean_basin_volumes_Å3": {"Ca": 17.0, "La": 29.3, "Al": 44.4}}, "structure": {"cell": {"a": 5.475, "c": 6.985}, "sites": [["Ca", "2a", 0, 0, 0], ["La", "2c", "1/3", "2/3", 0.25], ["Al", "2d", "1/3", "2/3", 0.75]], "relaxed_in": "r²SCAN", "starting_structure": "a calculated one from the Open Quantum Materials Database"}, "ground_state": {"method": "r²SCAN", "program": "our DFT code", "energy_above_hull_meV_per_atom": 0, "magnetic_order": "none"}, "notes_on_the_results": {"notes": ["The remaining notes are on the crystal's structure and ground state.", "The ground state's bands, in r²SCAN, touch or overlap only slightly, and that functional can close a real gap."]}, "run_times": {"this_property": ["Our DFT code, r²SCAN single point with Bader charges (6 atoms, 567 k-points): 11 s on 4 vCPUs (AMD EPYC)."]}}